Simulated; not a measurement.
{"formula": "Ce(AsO4)F", "space_group": "Pnma", "property": "dielectric response", "method": {"name": "r²SCAN perturbation theory, at 0 K", "program": "dft", "known_error": "In our tests against measurements, in r²SCAN, electronic permittivities under 5, in transition metals' compounds, were typically 10% off (4 crystals), and static ones under 20 were 4% off (85, mostly measured at room temperature)."}, "notes": ["The indices and the reflectance, at normal incidence, hold well below the gap and above the vibrations, and the polarisability is by Clausius and Mossotti's relation. A single permittivity is a mean over directions, and the single index and the reflectance follow from the mean electronic permittivity. The principal indices are listed lowest first, and the birefringence is their spread.", "Tensors have x along a and y in the plane of a and b, and a Born tensor is that of the atom at its site's listed position, with a row for each direction of the field. An element's sites are numbered in the structure's order.", "The listed frequencies are harmonic, at Γ and transverse, with each degenerate set given once. Stability away from Γ wasn't calculated.", "The remaining notes are on the crystal's structure and ground state.", "The gap in r²SCAN is typically 20 to 30% too narrow, by our tests."], "values": {"static_permittivity": 16.7, "electronic_permittivity": 4.39, "ionic_permittivity": 12.3, "refractive_index": 2.1, "principal_refractive_indices": [2.034, 2.092, 2.16], "birefringence": 0.127, "reflectance_below_the_gap": 0.125, "electronic_polarisability_Å3_per_formula_unit": 13.1, "static_permittivity_tensor": [[16.9, 0, 0], [0, 17.2, 0], [0, 0, 16.0]], "electronic_permittivity_tensor": [[4.14, 0, 0], [0, 4.38, 0], [0, 0, 4.67]], "born_charges_e": [{"site": "Ce", "mean": 5.96, "tensor": [[5.87, 0, -1.18], [0, 6.08, 0], [-0.11, 0, 5.94]]}, {"site": "As", "mean": 4.71, "tensor": [[4.57, 0, -0.41], [0, 4.32, 0], [-0.44, 0, 5.23]]}, {"site": "O1", "mean": -2.11, "tensor": [[-1.57, 0, 1.16], [0, -1.04, 0], [0.84, 0, -3.72]]}, {"site": "O2", "mean": -2.24, "tensor": [[-3.42, 0, 1.49], [0, -1.04, 0], [1.39, 0, -2.26]]}, {"site": "O3", "mean": -2.41, "tensor": [[-1.21, -0.08, -0.47], [-0.21, -3.85, -0.53], [-0.51, -0.64, -2.16]]}, {"site": "F", "mean": -1.5, "tensor": [[-3.03, 0, -0.67], [0, -0.61, 0], [-0.52, 0, -0.88]]}], "infrared_active_frequencies_cm-1": [81, 81, 141, 155, 169, 177, 177, 181, 200, 206, 220, 229, 238, 241, 261, 298, 323, 335, 355, 388, 391, 431, 434, 449, 734, 785, 809, 858, 864, 883, 892], "permittivity_that_each_adds": [0.18, 0.87, 0.52, 1.21, 1.75, 0.01, 0.37, 0.11, 0.44, 1.03, 0.49, 1.55, 0.14, 0.57, 0.01, 1.24, 0.21, 0.19, 0.11, 0.0, 0.01, 0.03, 0.01, 0.1, 0.47, 0.22, 0.26, 0.15, 0.01, 0.03, 0.0], "other_optical_frequencies_cm-1": [50, 54, 56, 66, 80, 86, 87, 90, 100, 112, 116, 138, 143, 151, 160, 162, 168, 173, 188, 206, 213, 216, 223, 226, 250, 251, 254, 282, 283, 299, 306, 336, 346, 362, 363, 371, 381, 386, 422, 427, 437, 733, 768, 769, 802, 806, 809, 880, 892, 916], "highest_polar_longitudinal_frequency_cm-1": 936}, "structure": {"cell": {"a": 8.727, "b": 7.115, "c": 6.642}, "sites": [["Ce", "4c", 0.0462, 0.25, 0.1487], ["As", "4c", 0.3975, 0.25, 0.8238], ["O", "4c", 0.0213, 0.25, 0.4843], ["O", "4c", 0.2154, 0.25, 0.8995], ["O", "8d", 0.0703, 0.5679, 0.1639], ["F", "4c", 0.2923, 0.25, 0.2984]], "relaxed_in": "r²SCAN", "starting_structure": "a measured one from the Crystallography Open Database"}, "ground_state": {"method": "r²SCAN", "program": "dft", "energy_above_hull_meV_per_atom": 0, "magnetic_order": "none"}, "notes_on_the_results": {"notes": ["Of the 12.3 that the ions add to the mean permittivity, 1.75 comes from the vibration at 169 cm⁻¹ (kinetic energy 41% O, 37% Ce and 17% F), 1.55 from that at 229 cm⁻¹ (80% O and 10% Ce) and 1.24 from that at 298 cm⁻¹ (81% F). The lowest vibration that adds 0.1 or more is at 81 cm⁻¹ (64% F and 30% O), and adds 0.18. The polar vibrations' mean frequency, weighted by what each adds and taken over inverse squares, is 170 cm⁻¹.", "The lowest optical vibration's kinetic energy is 80% O, and the highest one's 82% O and 16% As.", "The structure's symmetry forbids piezoelectricity."]}, "run_times": {"this_property": ["r²SCAN DFPT Γ-point phonons, permittivity and Born charges with their ground state (28 atoms, 36 k-points, 144-point k-mesh for the field's response in a reduced basis): 25 min on 16 vCPUs (Intel Xeon)."]}}